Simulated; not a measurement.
{"formula": "CdSnSbP", "space_group": "Cc", "property": "self-trapping of a carrier as a small polaron", "of": {"carrier": "hole"}, "method": {"name": "r²SCAN+rVV10 supercell at one k-point, searched from several distortions in PBEsol, with the carrier's self-interaction avoided by taking its energy from an orbital of the distorted, neutral cell and its forces from a run with a twentieth of it", "program": "VASP 6.6.1, with our DFT code for the permittivities", "known_error": "In 34 cases in oxides and halides, of which only three were free holes, it agreed with measurement on whether a carrier traps itself."}, "notes": ["A starting distortion around a single atom was calculated for Sb, P and Sn, and for no other element.", "The values leave out spin–orbit coupling."], "caution": "The crystal's structure or ground state is in some doubt; see the notes after the results.", "structure": {"cell": {"a": 8.801, "b": 8.81, "c": 7.432, "beta": 125.24}, "sites": [["Cd", "4a", 0, 0.1485, 0], ["Sn", "4a", 0.0355, 0.3877, 0.5012], ["Sb", "4a", 0.1457, 0.121, 0.7504], ["P", "4a", 0.1446, 0.3806, 0.251]], "relaxed_in": "r²SCAN+rVV10", "starting_structure": "a calculated one from the Open Quantum Materials Database"}, "values": {"trapping_energy_eV": 0.0}, "ground_state": {"method": "r²SCAN+rVV10", "program": "our DFT code", "energy_above_hull_meV_per_atom": 20, "magnetic_order": "none"}, "notes_on_the_results": {"notes": ["The supercell has 48 atoms, and its images lie 11.5 Å apart. In that cell, at one mean-value k-point, away from Γ, VASP relaxed three starting distortions with PBEsol, in which none bound the hole, and then the likeliest of them with r²SCAN+rVV10. In r²SCAN+rVV10, at that k-point, the undistorted cell's highest filled orbital is 37% on Sb, 34% on P, 16% on Sn and 13% on Cd, counting only what lies within spheres about the atoms.", "No self-trapped hole was found. From the likeliest starting structure it spread too far to count as localised in both functionals, even when the forces that it exerts on the atoms were artificially increased. So the trapping energy is given as 0. A large polaron, wider than the cell, isn't ruled out.", "The remaining notes are on the crystal's structure and ground state.", "In r²SCAN+rVV10, a gap as narrow as this crystal's is often half the real one, or less."]}, "run_times": {"this_property": ["Our DFT code, r²SCAN single point, 2 runs (8 atoms): 9 s (36 k-points) and 16 s (180 k-points) on 4 vCPUs (Intel Xeon 6975P-C).", "Our DFT code, r²SCAN single point with band energies, 4 runs (8 atoms, 100 k-points): from 8 s (bands at 1 k-point) to 52 s (bands at 177 k-points) on 4 vCPUs, summing to 89 s.", "Our DFT code, r²SCAN DFPT permittivity and Born charges with their ground state (8 atoms, 32 k-points): 2.9 min on 4 vCPUs (AMD EPYC 9R45).", "Our DFT code, r²SCAN DFPT Γ-point phonons with their ground state (8 atoms, 32 k-points): 21 min on 4 vCPUs (AMD EPYC 9R45)."]}}